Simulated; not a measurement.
{"formula": "Ba3GdIrO6", "space_group": "R-3c", "property": "band gap", "method": {"name": "HSE06, without phonons or spin–orbit coupling, but for the values that name the coupling", "program": "dft", "known_error": "We have no test on such crystals, and in our tests on nine compounds of Pd, Pt or Ir without moments, none an oxide, fluoride or chloride, HSE06 missed the measured gap by 0.3 eV on average, either way."}, "notes": ["That is with the moments along c, and is only an estimate, since a magnet's band edges may be other states in the two methods.", "The remaining notes are on the crystal's structure and ground state.", "r²SCAN can choose the wrong magnetic order, or give one to a crystal that really has none."], "caution": "The crystal's structure or ground state is in some doubt; see the notes after the results.", "values": {"band_gap_eV": 3.31, "gap_type": "direct", "valence_top_at": "Γ", "conduction_bottom_at": "Γ", "least_direct_gap_eV": 3.31, "band_gap_with_spin_orbit_eV": 3.11}, "structure": {"cell": {"a": 10.309, "c": 11.707}, "sites": [["Ba", "18e", 0.3675, 0, 0.25], ["Gd", "6a", 0, 0, 0.25], ["Ir", "6b", 0, 0, 0], ["O", "36f", 0.0185, 0.1698, 0.3877]], "relaxed_in": "r²SCAN", "starting_structure": "a guess, made by putting other elements into another crystal's structure, and relaxing or resizing it with learned potentials"}, "ground_state": {"method": "r²SCAN", "program": "dft", "energy_above_hull_meV_per_atom": 0, "band_gap_eV": 2.25, "band_gap_with_spin_orbit_eV": 2.05, "magnetic_order": "antiferromagnetic", "kind_of_order_is_decided_in_this_method": false}, "notes_on_the_results": {"notes": ["The gap with spin–orbit coupling is HSE06's, less the 0.20 eV that the coupling takes from the gap in r²SCAN on this structure.", "The remaining notes are on the crystal's structure and ground state.", "The magnetic order is undecided, since the lowest states are too close to rank with confidence.", "The gap depends on the order: in r²SCAN and on the same k-points, another state, with a net moment of 7.0 μB per formula unit, has a gap that is 0.09 eV narrower."]}, "run_times": {"this_property": ["HSE06 single point with band energies (22 atoms, 3×3×3 k-mesh, bands at 7 k-points, spin-polarised): 1.9 min on 16 vCPUs (AMD EPYC)."]}}